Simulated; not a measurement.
{"series": "Cu in place of Ni at the interfaces of NiSi2 (fluorite)", "what_changes": "the other material or the faces that meet", "about": "These values are gathered from the members' own records, and the series may have further members that aren't given here. A pair of members is compared in the methods that have both. The methods disagree on it if two put it in opposite orders, each by more than any stated margin, and it's otherwise too close to tell if one is within that margin. Signs are counted likewise. A percentage is null where the mean size is within the margin. Agreement between methods doesn't show that they're right.", "quantities": [{"quantity": "segregation energy, in eV: the guest's lowest form at the interface less its lowest in the bulk, so negative where it's bound", "methods_and_checks": ["r²SCAN relaxations, from a learned potential's search, with the other methods as single points on those structures, scaled to their own lattices. They're at 0 K, with one guest in a small periodic cell. A guest is kept to its named sort of site, in the bulk too, though it may prefer another. In our tests on 6 cases at interfaces, twice the area moved the lowest segregation energy by 0.04 eV on average (8% of the mean size, and at most 0.11 eV), and the change in the work of separation by 0.07 eV on average (8% of the mean size, and at most 0.18 eV). Harder searches on other potentials found a form over 0.05 eV lower, in the bulk or at the interface, in none of 20 random cases, and on the faces in 4 of 20. None of those tests had a compound wire or SiO2. Too few measurements could be compared to pass or fail our segregation energies at interfaces. Against the only one, a loosely measured enthalpy at Al's interface with Al₂O₃, r²SCAN bound the guest too weakly, by 57% of the measured size."], "members": [{"member": "coincidence interface of Si-terminated NiSi2(111) with N-terminated TiN(111)", "note": "The clean interface already has Si on a site of the crystal's Ni (1.7 Å from the plane) and Ni on a site of the crystal's Si (4.1 Å from the plane). Sites here are named by their atoms in the clean cell. So a guest or vacancy in such an atom's place is really on the other sublattice, and its binding includes that antisite's removal, while the other element in its place restores the crystal's order.", "r²SCAN": -0.99, "PBEsol": -0.86, "RPBE": -0.77}, {"member": "coincidence interface of Si-terminated NiSi2(111) with Ti-terminated TiN(111)", "r²SCAN": -0.69, "PBEsol": -0.65, "RPBE": -0.6}], "agreement": {"margin": 0.05, "all methods": {"on_each_member's_sign": {"agree": 2, "disagree": 0}, "on_each_pair's_order": {"agree": 1, "disagree": 0}}, "PBEsol against r²SCAN": {"on_each_member's_sign": {"agree": 2, "disagree": 0}, "on_each_pair's_order": {"agree": 1, "disagree": 0}, "mean_difference": 0.085, "mean_absolute_difference_as_percent_of_the_mean_size": 10.1, "mean_absolute_difference_in_changes_between_members_as_percent_of_their_mean_size": 30.0}, "RPBE against r²SCAN": {"on_each_member's_sign": {"agree": 2, "disagree": 0}, "on_each_pair's_order": {"agree": 1, "disagree": 0}, "mean_difference": 0.155, "mean_absolute_difference_as_percent_of_the_mean_size": 18.5, "mean_absolute_difference_in_changes_between_members_as_percent_of_their_mean_size": 43.3}}}, {"quantity": "change in the ideal work of separation, in eV for each guest, when the interface is parted into two free faces, with the guest on the face of the wire", "methods_and_checks": ["r²SCAN relaxations, from a learned potential's search, with the other methods as single points on those structures, scaled to their own lattices. They're at 0 K, with one guest in a small periodic cell. A guest is kept to its named sort of site, in the bulk too, though it may prefer another. In our tests on 6 cases at interfaces, twice the area moved the lowest segregation energy by 0.04 eV on average (8% of the mean size, and at most 0.11 eV), and the change in the work of separation by 0.07 eV on average (8% of the mean size, and at most 0.18 eV). Harder searches on other potentials found a form over 0.05 eV lower, in the bulk or at the interface, in none of 20 random cases, and on the faces in 4 of 20. None of those tests had a compound wire or SiO2. This sort missed its lab check, of the sign of a guest's effect on adhesion. With the guest in the lowest form that counted on either face, r²SCAN (in some cases r²SCAN+rVV10) had the right sign in 12 of 13 cases where it lowers a measured adhesion, and in 6 of 11 where it raises one (3 of 11 before we found values on oxides' faces unsound, and stopped counting them). With the guest kept on the wire's face those were 9 of 13 and 9 of 11. Most of the measurements are loose, and a bare face can be far more reactive than a real one."], "members": [{"member": "coincidence interface of Si-terminated NiSi2(111) with N-terminated TiN(111)", "note": "The clean NiSi2 parts more easily within itself, so this isn't where the joint would break, and its own atoms may also gain by staying on the other face. So its faces are metastable, and the value of a guest that disturbs them is unsure by up to about 1.1 eV. The clean interface already has Si on a site of the crystal's Ni (1.7 Å from the plane) and Ni on a site of the crystal's Si (4.1 Å from the plane). Sites here are named by their atoms in the clean cell. So a guest or vacancy in such an atom's place is really on the other sublattice, and its binding includes that antisite's removal, while the other element in its place restores the crystal's order.", "r²SCAN": -0.55, "PBEsol": -0.46, "RPBE": -0.5}, {"member": "coincidence interface of Si-terminated NiSi2(111) with Ti-terminated TiN(111)", "note": "In r²SCAN, PBEsol and RPBE, on the faces, the cell without the guest is magnetic, and the guest can change its moments. The clean NiSi2 parts more easily within itself, so this isn't where the joint would break, and its own atoms may also gain by staying on the other face.", "r²SCAN": 0.24, "PBEsol": 0.26, "RPBE": 0.26}], "agreement": {"margin": 0.05, "all methods": {"on_each_member's_sign": {"agree": 2, "disagree": 0}, "on_each_pair's_order": {"agree": 1, "disagree": 0}}, "PBEsol against r²SCAN": {"on_each_member's_sign": {"agree": 2, "disagree": 0}, "on_each_pair's_order": {"agree": 1, "disagree": 0}, "mean_difference": 0.055, "mean_absolute_difference_as_percent_of_the_mean_size": 13.9, "mean_absolute_difference_in_changes_between_members_as_percent_of_their_mean_size": 8.9}, "RPBE against r²SCAN": {"on_each_member's_sign": {"agree": 2, "disagree": 0}, "on_each_pair's_order": {"agree": 1, "disagree": 0}, "mean_difference": 0.035, "mean_absolute_difference_as_percent_of_the_mean_size": 8.9, "mean_absolute_difference_in_changes_between_members_as_percent_of_their_mean_size": 3.8}}}]}